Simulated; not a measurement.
{"material": "amorphous Hf₆₁La₂₁Lu₁₈ oxide", "family": "amorphous high-κ oxides", "design": {"base": "Hf", "second": "Lu", "second_percent": 18, "third": "La", "third_percent": 21, "fourth": null, "fourth_percent": 0, "nitrogen": 0}, "nominal_atomic_percent": {"Hf": 21.75, "La": 7.49, "Lu": 6.42, "O": 64.35}, "method": "One cell of this glass, which learned potentials quenched from the melt and DFT then relaxed. One cell's values scatter about the glass's. Springs kept the hot anions from pairing. So fast a quench leaves more disorder than a real glass has, and the composition may really crystallise or unmix. VASP then calculated the cells in r²SCAN+rVV10 at one k-point, without spin. A cell counts as relaxed if no force is over 0.15 eV/Å. A learned potential proposes how the ions follow a strain or a field, and directions in which it slides are pinned. That can leave one cell's modulus a fifth too high. The moduli are Voigt's averages, an upper bound. Neighbours are counted within 1.32 times the cation's usual distance to its three nearest anions, and their means are over the cations. The mean bond length averages each kind of bond's median. The formation energy is from the elements' crystals and molecules, whose runs had their own cutoff and k-meshes, with no correction. The electrons' responses are plain r²SCAN's. The spectrum is of independent electrons on a finer mesh, with the empty bands raised by HSE06's shift. Tauc's line is fitted where α is 30,000 to 200,000 per cm, and no gap is given where it ends well below the cells' lowest transitions. The index is at 633 nm, from ε∞ in a finite field, with that spectrum's dispersion.", "check_against_measurements": {"summary": "Against measurements on dense films and bulk glasses of oxides and oxynitrides, this method's mean error, and its root-mean-square error in a change, were: density 1% low and 5% (45 cases); Young's modulus 18% low and 21% (29 cases); index 1% high and 3% (34 cases); dielectric constant κ 3% low and 37% (76 cases); Tauc gap 13% low and 23% (31 cases, and 1 with no value). Over amorphous materials of all sorts, they were 1% high and 2% for 50 bond lengths, and 1% high and 13% for 53 coordination numbers. No formation energy or thermal conductivity was compared.", "properties": {"density": {"bar": "met", "least_change_taken_as_resolved": "12%"}, "Young's modulus": {"bar": "missed, with an error in a change of 21% (23% among films), against a bar of 11% and 64% for predicting no change", "least_change_taken_as_resolved": "26%"}, "refractive index": {"bar": "missed, with an error in a change of 4.1% among films, against a bar of 3.5% and 19% for predicting no change", "least_change_taken_as_resolved": "7%"}, "dielectric constant κ": {"bar": "missed, with an error in a change of 37% (45% among films), against a bar of 15% and 90% for predicting no change", "least_change_taken_as_resolved": "57%"}, "Tauc gap": {"bar": "missed, with an error in a change of 23%, against a bar of 9% and 39% for predicting no change", "least_change_taken_as_resolved": "26%"}, "mean bond length": {"bar": "missed, with an error in a change of 2.7% among films, against a bar of 2% and 22% for predicting no change", "least_change_taken_as_resolved": "4%"}, "mean coordination number": {"bar": "missed, with an error in a change of 13% (15% among films), against a bar of 10% and 69% for predicting no change", "least_change_taken_as_resolved": "17%"}}}, "atoms_in_the_cell": {"Hf": 22, "La": 7, "Lu": 7, "O": 65}, "density_g_per_cm3": 8.53, "youngs_modulus_gpa": 99.372, "mean_coordination": 6.222, "mean_bond_length_angstrom": 2.204, "formation_energy_ev_per_atom": -3.725, "bulk_modulus_gpa": 95.982, "shear_modulus_gpa": 37.43, "failures": [], "structure_from_the_learned_potential": {"cubic_cell_side_angstrom": 11.246, "positions_angstrom": {"Hf": [[5.725, 9.15, 9.528], [4.589, 8.284, 1.91], [1.03, 3.371, 4.982], [6.372, 10.983, 6.949], [3.854, 10.519, 4.028], [1.696, 0.406, 5.966], [1.768, 2.148, 1.954], [4.88, 5.319, 2.133], [0.254, 9.441, 3.757], [3.267, 3.428, 10.841], [4.169, 11.202, 0.691], [3.963, 1.307, 8.791], [9.994, 1.397, 2.519], [7.241, 0.49, 3.955], [1.882, 4.706, 8.282], [10.837, 8.824, 6.624], [8.927, 0.324, 9.426], [0.739, 10.723, 9.096], [3.266, 8.701, 7.291], [10.752, 2.897, 10.648], [8.135, 7.923, 3.595], [9.667, 0.884, 6.195]], "La": [[2.112, 7.459, 10.798], [2.247, 6.57, 4.379], [5.709, 6.219, 5.696], [7.288, 3.605, 7.91], [10.623, 5.499, 1.963], [6.849, 2.797, 0.4], [10.121, 6.036, 9.282]], "Lu": [[7.139, 6.711, 0.441], [4.244, 2.686, 3.97], [5.233, 5.948, 9.435], [7.435, 10.284, 1.162], [9.274, 5.806, 5.754], [7.822, 3.922, 3.527], [10.509, 8.997, 0.782]], "O": [[7.985, 10.904, 5.765], [5.004, 6.556, 0.425], [3.265, 6.608, 2.204], [8.735, 2.1, 10.386], [5.326, 9.332, 7.385], [10.178, 10.386, 8.045], [0.005, 1.588, 0.966], [11.138, 4.948, 4.566], [8.073, 0.909, 2.091], [1.185, 6.489, 8.765], [4.295, 10.84, 9.818], [4.307, 3.582, 1.362], [3.208, 5.227, 9.908], [2.268, 3.644, 3.322], [3.276, 10.322, 6.064], [9.488, 3.342, 2.343], [8.455, 1.426, 7.663], [8.965, 1.648, 4.48], [11.086, 7.039, 0.042], [4.685, 4.826, 4.071], [2.173, 0.445, 8.019], [0.845, 9.603, 10.66], [3.534, 7.097, 6.298], [3.982, 8.021, 9.147], [5.481, 5.031, 7.595], [6.828, 4.789, 1.788], [1.99, 4.585, 6.295], [1.408, 3.661, 0.545], [2.798, 1.408, 0.157], [5.089, 10.292, 2.392], [0.169, 1.967, 6.273], [5.402, 1.398, 7.453], [2.688, 2.888, 8.918], [4.978, 2.578, 10.043], [1.294, 9.168, 7.826], [8.624, 8.01, 1.454], [9.824, 4.559, 11.201], [6.199, 7.205, 2.74], [6.877, 4.827, 10.224], [9.135, 4.738, 7.629], [3.794, 8.562, 3.817], [10.894, 1.089, 9.532], [2.775, 1.921, 5.37], [6.033, 0.563, 0.427], [9.859, 8.549, 4.668], [10.445, 10.534, 2.449], [5.499, 0.099, 4.991], [6.316, 2.315, 3.565], [3.474, 1.053, 2.634], [3.288, 9.323, 0.75], [0.461, 1.867, 3.536], [11.046, 10.72, 5.602], [6.002, 8.943, 0.313], [0.52, 7.975, 2.491], [7.535, 9.848, 3.279], [7.62, 7.326, 5.42], [9.056, 10.313, 10.973], [8.872, 5.964, 3.435], [7.118, 10.576, 8.858], [9.949, 7.259, 7.242], [1.095, 8.274, 5.379], [1.834, 10.736, 4.028], [0.224, 3.968, 9.092], [6.801, 7.478, 9.545], [7.506, 4.488, 5.54]]}}, "structure_relaxed_by_dft": {"cubic_cell_side_angstrom": 11.173, "positions_angstrom": {"Hf": [[5.711, 9.095, 9.394], [4.644, 8.212, 1.905], [1.007, 3.318, 4.966], [6.341, 11.002, 6.896], [3.822, 10.443, 3.986], [1.647, 0.391, 5.89], [1.715, 2.047, 1.954], [4.953, 5.305, 2.173], [0.304, 9.266, 3.728], [3.188, 3.415, 10.847], [4.16, 11.043, 0.661], [3.914, 1.345, 8.754], [9.944, 1.23, 2.463], [7.123, 0.415, 3.84], [1.831, 4.705, 8.294], [10.777, 8.817, 6.591], [8.843, 0.398, 9.332], [0.729, 10.817, 9.058], [3.212, 8.648, 7.221], [10.505, 2.968, 10.761], [8.073, 7.795, 3.557], [9.556, 0.853, 6.108]], "La": [[2.134, 7.493, 10.768], [2.307, 6.49, 4.319], [5.705, 6.168, 5.662], [7.231, 3.588, 7.936], [10.744, 5.467, 1.974], [6.725, 2.663, 0.5], [10.086, 6.105, 9.196]], "Lu": [[7.508, 6.189, 0.367], [4.226, 2.657, 3.887], [5.202, 5.947, 9.467], [7.375, 10.095, 1.093], [9.251, 5.787, 5.737], [7.965, 3.767, 3.512], [10.421, 8.954, 0.718]], "O": [[7.901, 10.813, 5.644], [5.303, 6.537, 0.533], [3.305, 6.549, 2.066], [8.577, 2.177, 10.264], [5.264, 9.341, 7.294], [10.118, 10.499, 7.928], [0.026, 1.432, 0.914], [11.006, 4.864, 4.513], [8.02, 0.81, 1.984], [1.209, 6.548, 8.644], [4.185, 10.76, 9.709], [4.271, 3.569, 1.423], [3.153, 5.25, 9.963], [2.179, 3.599, 3.285], [3.234, 10.27, 6.003], [9.539, 3.185, 2.023], [8.258, 1.377, 7.535], [8.865, 1.638, 4.351], [11.099, 7.013, 0.051], [4.528, 4.825, 4.089], [2.134, 0.558, 7.934], [0.84, 9.608, 10.566], [3.542, 7.045, 6.236], [3.979, 7.946, 9.06], [5.449, 5.038, 7.61], [6.862, 4.671, 1.844], [1.895, 4.541, 6.306], [1.278, 3.639, 0.64], [2.769, 1.383, 0.144], [5.2, 10.256, 2.444], [0.104, 1.938, 6.231], [5.358, 1.469, 7.433], [2.637, 2.928, 8.91], [4.892, 2.601, 10.035], [1.273, 9.256, 7.777], [8.502, 7.958, 1.35], [9.492, 4.795, 11.168], [6.105, 7.114, 3.011], [6.829, 4.681, 10.109], [9.13, 4.722, 7.605], [3.76, 8.487, 3.782], [10.776, 1.24, 9.518], [2.728, 1.912, 5.308], [6.0, 0.529, 0.353], [9.848, 8.389, 4.63], [10.414, 10.348, 2.401], [5.416, 0.212, 4.964], [6.304, 2.305, 3.382], [3.456, 0.995, 2.592], [3.15, 9.281, 0.985], [0.422, 1.767, 3.542], [10.918, 10.63, 5.469], [5.626, 9.143, 0.236], [0.597, 7.735, 2.538], [7.577, 9.721, 3.229], [7.626, 7.266, 5.413], [9.015, 10.259, 10.831], [8.859, 5.881, 3.3], [7.079, 10.524, 8.783], [9.806, 7.314, 7.232], [1.152, 8.221, 5.406], [1.806, 10.643, 3.964], [0.191, 4.045, 9.252], [6.834, 7.464, 9.59], [7.501, 4.428, 5.474]]}}, "run_times": ["melt and quench on the learned potential PET-MAD-S 1.6 (with VASP's single points, to correct its pressure), 6 runs (101 atoms): 7,529 to 10,247 s each on 4 vCPUs (AMD EPYC).", "r²SCAN+rVV10 relaxation in VASP, 6 runs (101 atoms): 1,767 to 10,335 s each on 16 vCPUs (AMD EPYC, Intel Xeon).", "r²SCAN response to a field in VASP, 4 runs (101 atoms): 3,349 to 4,864 s each on 16 vCPUs (AMD EPYC).", "r²SCAN+rVV10 force constants in VASP, 4 runs (101 atoms): 1,412 to 4,307 s each on 16 vCPUs (AMD EPYC).", "r²SCAN+rVV10 elastic constants in VASP, 6 runs (101 atoms): 1,940 to 11,593 s each on 16 vCPUs (AMD EPYC).", "HSE06 levels in VASP, 4 runs (101 atoms): 502 to 1,050 s each on 16 vCPUs (AMD EPYC).", "r²SCAN optical spectrum in VASP, 4 runs (101 atoms): 951 to 1,611 s each on 16 vCPUs (AMD EPYC, Intel Xeon)."]}